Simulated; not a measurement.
{"formula": "La2MgRhO6", "space_group": "P2_1/c", "property": "band gap and magnetic moments under pressure", "method": {"name": "r²SCAN, from cells of slightly less and more volume with the shape and atoms relaxed, at 0 K", "program": "dft", "known_error": "In our tests of r²SCAN on nine mostly stiff crystals without moments, the gap's dE/d ln V was on average 1.0 eV from the measured one and its dE/dP 7 meV per GPa, though a soft crystal's error per GPa can be many times that, and those tests say nothing of a magnet's slopes."}, "notes": ["The remaining notes are on the crystal's structure and ground state.", "r²SCAN can choose the wrong magnetic order, or give one to a crystal that really has none."], "caution": "Some of these results are doubtful; see the notes after them.", "structure": {"cell": {"a": 5.583, "b": 5.622, "c": 9.594, "beta": 125.21}, "sites": [["La", "4e", 0.2393, 0.0389, 0.7487], ["Mg", "2a", 0, 0, 0], ["Rh", "2d", 0.5, 0, 0.5], ["O", "4e", 0.1672, 0.2113, 0.4549], ["O", "4e", 0.2532, 0.7176, 0.459], ["O", "4e", 0.3319, 0.0162, 0.2538]], "relaxed_in": "r²SCAN", "starting_structure": "a measured one from the Crystallography Open Database"}, "values": {"gap_slope_with_pressure_meV_per_GPa": -8.7, "gap_slope_with_log_volume_eV": 1.35, "least_direct_gap_slope_with_log_volume_eV": 0.92, "log_moment_slope_with_log_volume": 0.15, "hydrostatic_bulk_modulus_GPa": 155}, "ground_state": {"method": "r²SCAN", "program": "dft", "energy_above_hull_meV_per_atom": 0, "band_gap_eV": 0.08, "magnetic_order": "ferromagnetic", "kind_of_order_is_decided_in_this_method": false}, "notes_on_the_results": {"notes": ["With 1% less and more volume (steps of 0.01 in ln V), and the shape and atoms relaxed, in the same magnetic order, the pressure changes by +1.59 and −1.52 GPa, which is a bulk modulus of 155 GPa. Each 1% of volume changes a by 0.22%, b by 0.48% and c by 0.29%, and the angles too.", "The r²SCAN gap changes by −14 meV when squeezed and by +13 meV when stretched, so dE/d ln V is 1.35 eV and dE/dP is −8.7 meV per GPa.", "The least direct gap changes by −9 meV when squeezed and by +9 meV when stretched, so its dE/d ln V is 0.92 eV and its dE/dP is −5.9 meV per GPa.", "The integral of the spin density's size, which is 0.11 μB per atom, changes by −0.15% when squeezed and by +0.14% when stretched, so d ln m/d ln V is 0.15. The net moment doesn't change.", "Its elastic constants didn't settle whether the structure is mechanically stable, and these results are for it with its symmetry kept.", "A slope of under 1 eV in the volume is within the method's error, so even its sign is unsure.", "The remaining notes are on the crystal's structure and ground state.", "The magnetic order is undecided, since the lowest states are too close to rank with confidence.", "The gap depends on the order: in r²SCAN and on the same k-points, another state, with opposed spins and no net moment, has a gap of 0.28 eV.", "Without a U, the gap in r²SCAN of a compound with moments on an open d shell can be several times too narrow.", "The ground state leaves out spin–orbit coupling, which is strong on Rh, and can change or remove the moments, and with them the order and any gap."]}, "run_times": {"this_property": ["r²SCAN relaxation in a fixed cell, 9 runs (20 atoms, 350 k-points, spin-polarised): from 45 s (1 step) to 2.4 min (6 steps) on 16 vCPUs (AMD EPYC), summing to 11 min.", "r²SCAN single point with band energies, 3 runs (20 atoms, 350 k-points, spin-polarised): from 51 s (bands at 169 k-points) to 77 s (bands at 276 k-points) on 16 vCPUs (AMD EPYC), summing to 3.0 min.", "Together these used 3.8 vCPU-hours."]}}